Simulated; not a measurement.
{"formula": "Al5P3Se3", "space_group": "Pmm2", "property": "phonon spectrum", "method": {"name": "harmonic phonons by finite displacements in r²SCAN", "program": "The DFT code for the forces and phonopy 4.13 for the dynamical matrices, with our own scripts for the force constants, their interpolation and the sums", "known_error": "In our tests of r²SCAN on insulators without moments, the highest optical frequency at Γ, without any longitudinal shift, was typically 1.3% from the measured one (91 crystals) and the entropy at 298 K 1.2% (62), with nine in ten within about 6 and 4%, but one soft polar mode was 30% too low. Those tests had phonopy's usual interpolation, and not this one, which hasn't been tested against measurement. It's least sure for the softest sound waves, which it can make too stiff or too soft, and so for the displacements, above all in layers, chains or molecules."}, "notes": ["The force constants are from frozen waves at 8 distinct wavevectors, on a superlattice that is at least 7 Å across.", "The LO–TO splitting is from Born charges and ε∞ found by perturbation theory with r²SCAN.", "The optical frequencies at Γ are without the shift of the longitudinal modes.", "On a superlattice under 10 Å across the displacements may be off by 5% or more, since it has few of the long waves on which they rest.", "The sums over the modes are given whether or not the crystal survives to each temperature, and leave out anharmonicity and thermal expansion.", "An instability between the calculated wavevectors could be missed, as could a weak one to a uniform strain.", "The Debye temperature is that of a Debye spectrum with the same mean frequency, and can lie far from the usual one, which rests on the sound waves.", "Wavevectors q are in the reciprocal axes of the conventional cell.", "The remaining notes are on the crystal's structure and ground state.", "The gap in r²SCAN is typically 20 to 30% too narrow, by our tests."], "structure": {"cell": {"a": 3.866, "b": 11.598, "c": 5.53}, "sites": [["Al", "1a", 0, 0, 0], ["Al", "2g", 0, 0.3379, 0.0051], ["Al", "2h", 0.5, 0.1642, 0.4965], ["P", "1c", 0.5, 0, 0.7499], ["P", "2g", 0, 0.1679, 0.2482], ["Se", "1b", 0, 0.5, 0.2512], ["Se", "2h", 0.5, 0.3387, 0.7344]], "relaxed_in": "r²SCAN", "starting_structure": "a calculated one, made by putting other elements into a structure from the Materials Project or the Crystallography Open Database and relaxing it with the learned potential PET-OMat"}, "values": {"has_imaginary_modes": false, "highest_frequency_cm-1": 487, "optical_frequencies_at_gamma_cm-1": [57, 62, 80, 100, 114, 121, 124, 137, 152, 169, 176, 190, 233, 266, 292, 294, 310, 356, 385, 386, 396, 405, 410, 420, 422, 424, 433, 433, 452, 460], "highest_longitudinal_frequency_at_gamma_cm-1": 486, "frequencies_at_zone_boundary_cm-1": {"q = (0, 1/2, 0)": [29, 39, 44, 58, 67, 70, 92, 103, 123, 135, 151, 152, 158, 165, 188, 238, 264, 291, 294, 308, 364, 387, 391, 398, 410, 414, 420, 422, 429, 433, 433, 454, 487], "q = (0, 0, 1/2)": [51, 76, 76, 77, 80, 84, 102, 104, 118, 121, 124, 127, 140, 188, 221, 222, 276, 292, 295, 296, 372, 381, 395, 402, 413, 418, 422, 424, 425, 432, 435, 460, 467], "q = (0, 1/2, 1/2)": [51, 75, 76, 77, 78, 96, 96, 118, 121, 122, 123, 126, 140, 193, 205, 217, 280, 292, 295, 296, 366, 382, 402, 410, 413, 418, 418, 422, 425, 428, 444, 453, 464], "q = (1/2, 0, 1/2)": [78, 82, 84, 86, 109, 121, 122, 128, 140, 168, 169, 177, 183, 233, 234, 283, 296, 327, 334, 342, 348, 372, 381, 383, 384, 391, 398, 407, 416, 417, 424, 430, 435], "q = (1/2, 1/2, 1/2)": [87, 91, 92, 97, 101, 118, 122, 127, 144, 163, 167, 174, 178, 233, 235, 284, 295, 326, 335, 343, 356, 361, 372, 385, 386, 392, 396, 410, 412, 423, 423, 429, 435], "q = (1/2, 1/2, 0)": [89, 104, 105, 105, 107, 121, 124, 126, 145, 159, 160, 175, 179, 213, 216, 261, 291, 309, 322, 326, 361, 367, 400, 403, 406, 407, 408, 408, 417, 420, 423, 425, 438], "q = (1/2, 0, 0)": [91, 93, 95, 104, 109, 115, 123, 132, 148, 159, 159, 175, 179, 212, 222, 263, 290, 313, 319, 331, 354, 376, 396, 398, 405, 407, 408, 409, 418, 420, 421, 428, 439]}, "dispersion_cm-1": {"(ζ, 0, 0)": {"ζ = 0": [0, 0, 0, 59, 62, 80, 100, 114, 121, 124, 137, 152, 169, 176, 190, 233, 266, 294, 310, 312, 356, 385, 386, 396, 405, 410, 419, 422, 424, 433, 452, 460, 477], "ζ = 1/4*": [56, 73, 80, 82, 104, 106, 117, 119, 122, 158, 165, 166, 173, 200, 207, 242, 271, 307, 315, 322, 365, 376, 378, 389, 397, 397, 413, 422, 424, 429, 433, 447, 468], "ζ = 1/2": [91, 93, 95, 104, 109, 115, 123, 132, 148, 159, 159, 175, 179, 212, 222, 263, 290, 313, 319, 331, 354, 376, 396, 398, 405, 407, 408, 409, 418, 420, 421, 428, 439]}, "(0, ζ, 0)": {"ζ = 0": [0, 0, 0, 57, 62, 80, 100, 114, 121, 124, 137, 152, 169, 177, 190, 233, 267, 292, 294, 310, 361, 385, 386, 396, 410, 419, 422, 424, 433, 433, 433, 452, 486], "ζ = 1/4*": [17, 26, 43, 49, 65, 73, 102, 105, 120, 136, 137, 152, 165, 173, 188, 236, 266, 291, 294, 309, 362, 385, 389, 397, 410, 416, 422, 423, 431, 433, 433, 453, 486], "ζ = 1/2": [29, 39, 44, 58, 67, 70, 92, 103, 123, 135, 151, 152, 158, 165, 188, 238, 264, 291, 294, 308, 364, 387, 391, 398, 410, 414, 420, 422, 429, 433, 433, 454, 487]}, "(0, 0, ζ)": {"ζ = 0": [0, 0, 0, 57, 62, 80, 100, 114, 122, 124, 137, 152, 169, 176, 190, 235, 266, 292, 294, 312, 356, 385, 387, 399, 405, 410, 422, 424, 424, 433, 451, 460, 478], "ζ = 1/4*": [46, 47, 63, 67, 72, 77, 93, 100, 113, 129, 141, 146, 159, 159, 208, 245, 271, 292, 295, 299, 365, 377, 391, 405, 407, 412, 424, 425, 430, 434, 445, 447, 476], "ζ = 1/2": [51, 76, 76, 77, 80, 84, 102, 104, 118, 121, 124, 127, 140, 188, 221, 222, 276, 292, 295, 296, 372, 381, 395, 402, 413, 418, 422, 424, 425, 432, 435, 460, 467]}}, "density_of_states": {"bin_width_cm-1": 25, "percent_of_modes": [0, 1, 4, 10, 9, 7, 6, 4, 3, 3, 2, 4, 5, 2, 5, 8, 14, 10, 2, 0]}, "mean_frequency_cm-1": 264, "mean_frequency_by_element_cm-1": {"Al": 311, "P": 305, "Se": 145}, "debye_temperature_of_the_mean_frequency_K": 506, "widest_gap_cm-1": 0, "zero_point_energy_meV_per_atom": 49.1, "vibrational_free_energy_meV_per_atom": {"50 K": 49, "100 K": 46, "200 K": 33, "298 K": 12, "600 K": -95, "1000 K": -294}, "vibrational_entropy_J_per_K_mol_atoms": {"50 K": 2.2, "100 K": 7.4, "200 K": 17.3, "298 K": 25.2, "600 K": 41.2, "1000 K": 53.7}, "isochoric_heat_capacity_J_per_K_mol_atoms": {"50 K": 4.7, "100 K": 10.5, "200 K": 18.1, "298 K": 21.3, "600 K": 23.9, "1000 K": 24.6}, "isochoric_specific_heat_at_298_K_J_per_g_K": 0.504, "mean_on_site_force_constant_N_per_m": {"Al": 177, "P": 198, "Se": 136}, "rms_displacement_along_one_axis_at_298_K_Å": {"Al": 0.092, "P": 0.085, "Se": 0.099}, "rms_displacement_along_one_axis_at_0_K_Å": {"Al": 0.052, "P": 0.049, "Se": 0.044}, "rms_displacement_by_axis_at_298_K_Å": {"Al": {"a": 0.092, "b": 0.09, "c": 0.093}, "P": {"a": 0.084, "b": 0.085, "c": 0.086}, "Se": {"a": 0.108, "b": 0.094, "c": 0.096}}}, "ground_state": {"method": "r²SCAN", "program": "dft", "energy_above_hull_meV_per_atom": 5, "magnetic_order": "none"}, "notes_on_the_results": {"notes": ["For the interpolation, each force constant, apart from the dipoles' part, which is summed by Ewald's method, is shared among its pair's periodic images, with weights that fall as the seventh power of their distance, and the shares are then adjusted to meet Born and Huang's conditions of rotational invariance and zero stress. That leaves the modes at the superlattice's own wavevectors as they were calculated.", "The zone's boundary is listed only where a wave doubles the cell. The softest mode there has 36% of its kinetic energy on Al, 36% on Se and 28% on P, and moves the atoms mostly along a.", "The spectrum has no gap wider than 6 cm⁻¹.", "The dispersion's lines are in the reciprocal axes of the conventional cell, and run from Γ up to the wave that doubles the primitive cell. A point with * is interpolated, which is least sure for the lowest branches, and can make a real mode imaginary, or an imaginary one real. At ζ = 0 the longitudinal modes have their shift for that direction. On a superlattice under 10 Å across, a low mode with * can be off by half or more, as one was in our test of HfVGe."]}, "run_times": {"this_property": ["r²SCAN single point, 23 runs (11 atoms, 96 k-points): 26 to 49 s each on 4 vCPUs (AMD EPYC), summing to 15 min.", "r²SCAN single point, 69 runs (22 atoms, 48 k-points): 8 to 19 s each on 16 vCPUs (AMD EPYC), summing to 17 min.", "r²SCAN DFPT permittivity and Born charges with their ground state (11 atoms, 100 k-points, further k-points of its own for the field's response): 32 s on 16 vCPUs (AMD EPYC).", "phonopy, phonon spectrum and thermal properties from given force constants (11 atoms): 2 s on 4 vCPUs (AMD EPYC).", "phonopy, phonon spectrum and thermal properties from given force constants (11 atoms): 6 s on 1 vCPU (Intel Xeon).", "phonopy, phonon density of states from given force constants (11 atoms): 1 s on 1 vCPU (Intel Xeon).", "phonopy, phonon dispersion from given force constants (11 atoms): 1 s on 1 vCPU (Intel Xeon).", "Together these used 5.6 vCPU-hours."]}}